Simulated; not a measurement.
{"formula": "Ba3BPS7", "space_group": "Pnma", "property": "surface energy and band edges", "of": {"face": "(1 0 0)", "termination": "half a plane of Ba, with half a plane of Ba at 0.14 Å, S at 0.35 Å, BaS at 0.85 Å, 5 S at 1.94 Å, BP at 2.16 Å, BP at 2.34 Å, 5 S at 2.56 Å, BaS at 3.65 Å, S at 4.15 Å, 2 Ba at 4.38 Å, 2 Ba at 4.52 Å and S at 4.76 Å beneath it as cut"}, "method": {"name": "r²SCAN+rVV10 on a slab", "program": "dft"}, "notes": ["The cut isn't flat, but goes round some atoms.", "The cut breaks 17.2 Ba–S (3.09 to 3.46 Å) bonds per nm², for the two new faces together.", "The slab is bare and stoichiometric. A learned potential (PET-OMat) chose its cut and starting positions, from which r²SCAN+rVV10 relaxed it.", "The remaining notes are on the crystal's structure and ground state.", "The gap in r²SCAN+rVV10 is typically 20 to 30% too narrow, by our tests."], "caution": "Some of these results are doubtful; see the notes after them.", "structure": {"cell": {"a": 8.809, "b": 6.583, "c": 21.145}, "sites": [["Ba", "4c", 0.0054, 0.25, 0.1016], ["Ba", "4c", 0.4125, 0.25, 0.7753], ["Ba", "4c", 0.4891, 0.25, 0.076], ["B", "4c", 0.2599, 0.25, 0.2259], ["P", "4c", 0.2401, 0.25, 0.9433], ["S", "4c", 0.0939, 0.25, 0.8685], ["S", "4c", 0.2067, 0.25, 0.3094], ["S", "4c", 0.4655, 0.25, 0.9189], ["S", "8d", 0.213, 0.5023, 0.998], ["S", "8d", 0.2215, 0.5152, 0.6814]], "relaxed_in": "r²SCAN+rVV10", "starting_structure": "a measured one from the Crystallography Open Database", "slab": {"atoms": 96, "thickness_A": 17.6, "surface_cell": {"a": 6.58, "b": 21.14, "gamma": 90.0}}}, "values": {"surface_energy_J_per_m2": null, "ionisation_energy_eV": null, "electron_affinity_eV": null}, "ground_state": {"method": "r²SCAN+rVV10", "program": "dft", "energy_above_hull_meV_per_atom": 0, "magnetic_order": "none"}, "notes_on_the_results": {"notes": ["More than 3.5 Å below the face, neighbouring atoms move 0.5 Å against each other as the slab relaxes, so it may no longer be a piece of this crystal. So its figures are unreliable, and none is given as a value."], "on_the_method": {"known_error": "None applies, since it gives no value."}}, "run_times": {"this_property": ["The learned potential PET-OMat, first guess at the structure, which DFT may not use (48 atoms): 9 s on 4 vCPUs (AMD EPYC).", "The learned potential PET-OMat, screening and relaxations of candidate slabs, 4 runs: from 2.2 min (at most 128 atoms, 1 face) to 13 min (at most 200 atoms, 4 faces) on 16 vCPUs (AMD EPYC), summing to 29 min.", "r²SCAN+rVV10 relaxation in a fixed cell, 5 runs (cell with vacuum): from 29 s (48 atoms, 6 k-points, 8 steps) to 97 s (144 atoms, 3 k-points, 7 steps) on 16 vCPUs (AMD EPYC), summing to 4.9 min.", "r²SCAN+rVV10 single point, 10 runs: from 12 s (48 atoms, 12 k-points) to 72 s (144 atoms, 4 k-points, cell with vacuum) on 16 vCPUs (AMD EPYC), summing to 5.5 min.", "r²SCAN+rVV10 single point with band energies, 4 runs: from 12 s (48 atoms, 8 k-points, bands at 1 k-point) to 3.0 min (144 atoms, 4 k-points, bands at 10 k-points, cell with vacuum) on 16 vCPUs (AMD EPYC), summing to 4.9 min.", "HSE06 single point with band energies (48 atoms, 6 k-points, bands at 2 k-points): 42 s on 32 vCPUs (AMD EPYC).", "HSE06 single point, 2 runs (cell with vacuum): 51 s (48 atoms, 4 k-points) and 3.1 min (96 atoms, 2 k-points) on 16 vCPUs (AMD EPYC).", "Together these used 13 vCPU-hours.", "These runs were for 3 cuts of its faces together."]}}